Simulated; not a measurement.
{"series": "MoO2Br2*, on the clean faces of conductors", "what_changes": "the face", "about": "These values are gathered from the members' own records, and the series may have further members that aren't given here. A pair of members is compared in the methods that have both. The methods disagree on it if two put it in opposite orders, each by more than any stated margin, and it's otherwise too close to tell if one is within that margin. Signs are counted likewise. A percentage is null where the mean size is within the margin. Agreement between methods doesn't show that they're right.", "quantities": [{"quantity": "the energy of MoO2Br2(g) → MoO2Br2*, in eV", "methods_and_checks": ["Plane-wave PAW DFT. rev-vdW-DF2 made the structures and vibrations, from starts that learned potentials proposed, and r²SCAN+rVV10, optB88-vdW and RPBE are single points on those structures. optB88-vdW is close kin to rev-vdW-DF2, so their agreement shows little, and RPBE has no dispersion, so it binds large fragments too weakly. A star marks what is adsorbed. Each fragment is alone in its cell on a clean face, where a film that grows is crowded and rough. Energies are electronic, with no zero-point energy unless they say so. Against 9 binding energies of H, O and small molecules on Ru, Rh and Ir, derived from measurements, the mean absolute error was 0.33 eV (29% of the mean size) in rev-vdW-DF2, 0.49 (43%) in r²SCAN+rVV10, 0.33 (29%) in optB88-vdW and 0.29 (25%) in RPBE. In rev-vdW-DF2, all of them were too strong. RPBE's error is mostly that of NH₃ and two alkanes, which it binds too weakly or not at all. In rev-vdW-DF2, 7 differences between them of over 0.2 eV (0.61 on average) were 25% off, and 100% had the right sign. So rev-vdW-DF2 missed our pass mark (0.2 eV and 25%, with differences under 50% off and 85% right in sign). Trends between faces are barely tested. No measured case had a halogen, a precursor or a large ligand, or was on Mo or a compound. In all 26 whole reactions that were checked against tabulated enthalpies (of metal halides, carbonyls and RuO₄), all four methods put the way from the gaseous precursor to the film too far uphill, by a mean 1.6 to 1.9 eV a molecule (47% to 57% of the mean size). Their spread doesn't show this error, and how it's shared among the steps is unknown."], "members": [{"member": "Mo(110)", "rev-vdW-DF2": -5.44, "r²SCAN+rVV10": -6.05, "optB88-vdW": -5.37, "RPBE": -3.3}, {"member": "Mo(111)", "rev-vdW-DF2": -6.46, "r²SCAN+rVV10": -7.15, "optB88-vdW": -6.34, "RPBE": -4.53}, {"member": "Mo(321)", "note": "In DFT 1 of its 5 starts didn't stay whole, and the lowest of those became MoO2Br* + Br*, so this minimum may be a high and short-lived one, whose energy is no guide to how strongly the face binds it.", "rev-vdW-DF2": -6.47, "r²SCAN+rVV10": -7.16, "optB88-vdW": -6.38, "RPBE": -4.41}, {"member": "Mo₃Si(110)", "rev-vdW-DF2": -3.38, "r²SCAN+rVV10": -3.62, "optB88-vdW": -3.34, "RPBE": -1.33}, {"member": "Mo₅Si₃(110)", "rev-vdW-DF2": -2.96, "r²SCAN+rVV10": -3.33, "optB88-vdW": -2.85, "RPBE": -0.96}, {"member": "hexagonal MoSi₂(10-11)", "rev-vdW-DF2": -3.4, "r²SCAN+rVV10": -3.88, "optB88-vdW": -3.41, "RPBE": -1.6}, {"member": "tetragonal MoSi₂(110)", "rev-vdW-DF2": -3.97, "r²SCAN+rVV10": -4.21, "optB88-vdW": -3.98, "RPBE": -2.15}, {"member": "tetragonal MoSi₂(112)", "note": "In DFT 3 of its 5 starts didn't stay whole, and the lowest of those became MoO2* + 2 Br*, so this minimum may be a high and short-lived one, whose energy is no guide to how strongly the face binds it.", "rev-vdW-DF2": -3.04, "r²SCAN+rVV10": -3.33, "optB88-vdW": -3.1, "RPBE": -1.43}, {"member": "β-Mo₂N(001)", "rev-vdW-DF2": -5.51, "r²SCAN+rVV10": -6.13, "optB88-vdW": -5.53, "RPBE": -3.61}], "agreement": {"margin": 0.05, "all methods but RPBE": {"on_each_member's_sign": {"agree": 9, "disagree": 0}, "on_each_pair's_order": {"agree": 33, "disagree": 0, "too_close_to_tell": 3}}, "all methods": {"on_each_member's_sign": {"agree": 9, "disagree": 0}, "on_each_pair's_order": {"agree": 32, "disagree": 1, "too_close_to_tell": 3}}, "r²SCAN+rVV10 against rev-vdW-DF2": {"on_each_member's_sign": {"agree": 9, "disagree": 0}, "on_each_pair's_order": {"agree": 33, "disagree": 0, "too_close_to_tell": 3}, "mean_difference": -0.47, "mean_absolute_difference_as_percent_of_the_mean_size": 10.4, "mean_absolute_difference_in_changes_between_members_as_percent_of_their_mean_size": 13.2}, "optB88-vdW against rev-vdW-DF2": {"on_each_member's_sign": {"agree": 9, "disagree": 0}, "on_each_pair's_order": {"agree": 34, "disagree": 0, "too_close_to_tell": 2}, "mean_difference": 0.0367, "mean_absolute_difference_as_percent_of_the_mean_size": 1.3, "mean_absolute_difference_in_changes_between_members_as_percent_of_their_mean_size": 4.5}, "RPBE against rev-vdW-DF2": {"on_each_member's_sign": {"agree": 9, "disagree": 0}, "on_each_pair's_order": {"agree": 33, "disagree": 1, "too_close_to_tell": 2}, "mean_difference": 1.92, "mean_absolute_difference_as_percent_of_the_mean_size": 42.6, "mean_absolute_difference_in_changes_between_members_as_percent_of_their_mean_size": 11.3}}}]}